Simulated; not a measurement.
{"formula": "V3Cr3B4", "space_group": "Amm2", "property": "relaxed structure and formation energy", "method": {"name": "r²SCAN", "program": "dft", "known_error": "On alloys and other crystals with few anions or none in our tests, it missed measured formation enthalpies by 0.05 eV per atom and volumes by 1.5% on average. Its competing phases and elements may have used any of our builds. Put on one zero, their energies agreed within 0.13 meV per atom in nine of ten, but about one magnetic run in fifty ended in another state."}, "notes": ["A learned potential took the relaxation's first steps, and DFT finished it. No distortion of lower symmetry was looked for, except any that an order of spins or orbitals brings, so the crystal may be unstable against one.", "The hull is built from a list of measured and predicted phases of these elements, in the same method. Most of those were relaxed by a learned potential and then loosely by DFT, which in a few left the potential's cell as it was.", "In our tests the cohesive energies of 22 transition metals missed by 0.4 eV per atom on average, and a compound carries its elements' errors in proportion.", "The states at the Fermi level are averaged over about 0.1 eV.", "A label such as V1 counts that element's sites, in the structure's order.", "The formation energy is relative to bcc V, antiferromagnetic bcc Cr and α-rhombohedral B.", "Our list of phases has no other structure of this formula, so none was compared.", "r²SCAN puts the magnetic metals Cr, Fe and Co too low in energy beside many of their compounds, so one that has been made can seem unstable, most of all where that element is among its competing phases. In our tests, the formation energies of CoSb, Co₂P, Zr₂Co, HfCo₂, FeGe, FeSi and Cr₃Si lay about 0.1 to 0.2 eV per atom above measured ones, but those of Pt's alloys with Cr or Fe (CrPt₃, FePt, FePt₃ and Fe₃Pt) lay about as far below."], "values": {"formation_energy_eV_per_atom": -0.545, "energy_above_hull_meV_per_atom": 90, "cohesive_energy_eV_per_atom": 5.47, "band_gap_eV": 0.0, "states_at_fermi_level_per_eV_per_atom": 0.42, "unenhanced_sommerfeld_coefficient_mJ_per_K2_per_mol_of_atoms": 0.98, "density_g_per_cm3": 6.31, "volume_Å3_per_atom": 9.26, "magnetic_order": "none", "dimensions_of_bonding": 3, "is_polar": true, "nearest_neighbours_Å": {"B–B": 1.79, "Cr–B": 2.21, "V–B": 2.23}, "neighbours": {"V1": "6 B at 2.23 Å, 6 V (4 at 2.54 and 2 at 2.92 Å) and 5 Cr (1 at 2.86, 2 at 2.93 and 2 at 2.94 Å)", "V2": "4 B (2 at 2.26, 1 at 2.28 and 1 at 2.29 Å), 6 Cr (2 at 2.52 and 4 at 2.54 Å) and 4 V (2 at 2.54 and 2 at 2.92 Å)", "Cr1": "6 B (2 at 2.21 and 4 at 2.23 Å), 5 V (4 at 2.52 and 1 at 2.86 Å) and 6 Cr (4 at 2.92 and 2 at 2.94 Å)", "Cr2": "6 B at 2.21 Å, 6 V (4 at 2.54, 1 at 2.93 and 1 at 2.94 Å) and 5 Cr (1 at 2.80, 3 at 2.92 and 1 at 2.94 Å)", "B1": "1 B at 1.79 Å, 6 Cr at 2.21 Å and 2 V at 2.26 Å", "B2 and B3": "1 B at 1.79 to 1.81 Å, 4 Cr at 2.21 to 2.23 Å and 4 V at 2.23 to 2.29 Å"}, "lowest_mixture_of_other_formulas": [{"formula": "VB", "space_group": "Cmcm", "share_of_atoms": 0.6, "formation_energy_eV_per_atom": -0.917, "structure_is_from": "the Materials Project"}, {"formula": "CrB", "space_group": "I4_1/amd", "share_of_atoms": 0.2, "formation_energy_eV_per_atom": -0.424, "structure_is_from": "the Materials Project"}, {"formula": "Cr", "share_of_atoms": 0.2}], "energy_above_that_mixture_meV_per_atom": 90}, "structure": {"cell": {"a": 2.917, "b": 7.94, "c": 7.996}, "sites": [["V", "2a", 0, 0, 0], ["V", "4e", 0.5, 0.2486, 0.4271], ["Cr", "2a", 0, 0, 0.3572], ["Cr", "4d", 0, 0.1764, 0.6772], ["B", "2b", 0.5, 0, 0.5654], ["B", "2b", 0.5, 0, 0.7886], ["B", "4e", 0.5, 0.1137, 0.1788]], "relaxed_in": "r²SCAN", "before_relaxation": {"source": "a calculated one from the Alexandria database", "space_group": "Amm2", "cell": {"a": 2.927, "b": 7.985, "c": 8.033}, "sites": [["V", "2a", 0, 0, 0], ["V", "4e", 0.5, 0.2487, 0.4265], ["Cr", "2a", 0, 0, 0.3555], ["Cr", "4d", 0, 0.1761, 0.6767], ["B", "2b", 0.5, 0, 0.5649], ["B", "2b", 0.5, 0, 0.7878], ["B", "4e", 0.5, 0.1134, 0.1783]]}}, "notes_on_the_results": {"notes": ["No lower state came from starting with parallel or opposed spins."]}, "run_times": {"relaxation_and_ground_state": ["The learned potential PET-OMat, first guess at the structure, which DFT may not use (10 atoms): 8 s on 4 vCPUs (AMD EPYC).", "r²SCAN single point, 9 runs (10 atoms): from 7 s (350 k-points, light settings) to 31 s (1,000 k-points) on 4 vCPUs (AMD EPYC), summing to 2.6 min.", "r²SCAN single point, 8 runs (spin-polarised, light settings): from 9 s (10 atoms, 350 k-points) to 22 s (20 atoms, 192 k-points) on 16 vCPUs (AMD EPYC), summing to 2.1 min.", "r²SCAN relaxation, 3 runs (10 atoms): from 10 s (400 k-points, 5 steps) to 25 s (350 k-points, spin-polarised, 8 steps) on 16 vCPUs (AMD EPYC), summing to 54 s.", "r²SCAN single point (10 atoms, 288 k-points, spin-polarised, light settings): 96 s on 4 vCPUs (AMD EPYC).", "r²SCAN single point, 3 runs (20 atoms, 144 k-points, spin-polarised, light settings): 45 s to 2.0 min each on 16 vCPUs (AMD EPYC), summing to 4.3 min.", "r²SCAN single point with band energies (10 atoms, 450 k-points, bands at 359 k-points): 13 s on 16 vCPUs (AMD EPYC).", "Together these used 2.3 vCPU-hours."]}}